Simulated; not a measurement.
{"formula": "SrMgCr2O8", "space_group": "P-3m1", "property": "Seebeck coefficient against doping and temperature", "of": {"carriers": "electrons"}, "method": {"name": "Boltzmann equation at a constant relaxation time, on HSE06's bands with spin–orbit coupling, as our own script fitted them to its levels and r²SCAN's", "program": "The DFT code and BoltzTraP2 26.3.1", "known_error": "In our only tests with gaps over 1 eV in r²SCAN, on three oxides and TiCoSb, whose gaps reach 2.2 eV, it fell short of all 14 measured coefficients, typically by a third."}, "notes": ["BoltzTraP2 interpolated the bands from 115 k-points that symmetry leaves distinct, and misses further points near the edges by about 1 meV.", "Each mass is that of one parabolic band with as many electrons and the same conductivity or Seebeck coefficient.", "The values without an axis are for grains of all orientations side by side.", "While one sign of carrier conducts, the coefficient depends on how the relaxation time changes with energy, and not on its length. The second set of values has scattering in proportion to the density of states, which in doped crystals missed measurements by more, nearly always falling short, and sometimes had the wrong sign.", "Doping only moves the Fermi level in the static crystal's bands, which is crude at 10²¹ per cm³. Phonon drag and polarons are left out, and whether the crystal can be so doped or so heated isn't calculated.", "The remaining notes are on the crystal's structure and ground state.", "In a chromate or an alkali metal's vanadate, the gap in r²SCAN can be too wide, as four were by 15 to 23% in our tests."], "caution": "Some of these results are doubtful; see the notes after them.", "structure": {"cell": {"a": 5.418, "c": 6.842}, "sites": [["Sr", "1a", 0, 0, 0], ["Mg", "1b", 0, 0, 0.5], ["Cr", "2d", "1/3", "2/3", 0.2312], ["O", "2d", "1/3", "2/3", 0.9947], ["O", "6i", 0.1671, 0.8329, 0.3063]], "relaxed_in": "r²SCAN", "starting_structure": "a calculated one from the Alexandria database"}, "values": {"net_doping_per_cm3": [1e+18, 1e+19, 1e+20, 1e+21], "seebeck_coefficient_microvolt_per_K": {"300 K": [-786, -587, -389, -190], "600 K": [-830, -632, -433, -234], "900 K": [-860, -662, -463, -264]}, "seebeck_coefficient_with_scattering_by_density_of_states_microvolt_per_K": {"300 K": [-753, -555, -358, -166], "600 K": [-819, -621, -422, -225], "900 K": [-855, -657, -458, -260]}, "seebeck_coefficient_by_axis_microvolt_per_K": {"a": {"300 K": [-788, -590, -391, -193], "600 K": [-832, -634, -435, -235], "900 K": [-862, -663, -465, -266]}, "c": {"300 K": [-775, -576, -378, -180], "600 K": [-822, -623, -425, -225], "900 K": [-853, -654, -456, -257]}}, "conductivity_over_relaxation_time_1e18_per_ohm_m_s": {"300 K": [0.0054, 0.054, 0.54, 5.0], "600 K": [0.0034, 0.034, 0.34, 3.2], "900 K": [0.0025, 0.025, 0.25, 2.3]}, "conductivity_over_relaxation_time_by_axis_1e18_per_ohm_m_s": {"a": {"300 K": [0.0066, 0.066, 0.66, 6.2], "600 K": [0.0043, 0.043, 0.42, 4.0], "900 K": [0.0031, 0.031, 0.31, 2.9]}, "c": {"300 K": [0.003, 0.03, 0.3, 2.7], "600 K": [0.0018, 0.018, 0.18, 1.6], "900 K": [0.0012, 0.012, 0.12, 1.2]}}, "fermi_level_above_the_conduction_band_bottom_eV": {"300 K": [-0.19, -0.12, -0.06, 0.0], "600 K": [-0.42, -0.3, -0.18, -0.06], "900 K": [-0.67, -0.49, -0.31, -0.13]}, "conductivity_mass_in_electron_masses": {"300 K": [5.2, 5.2, 5.2, 5.6], "600 K": [8.2, 8.2, 8.2, 8.8], "900 K": [11, 11, 11, 12]}, "seebeck_mass_in_electron_masses": {"300 K": [9.6, 9.6, 9.5, 8.8], "600 K": [6.8, 6.8, 6.8, 6.4], "900 K": [5.7, 5.7, 5.7, 5.5]}, "highest_power_factor_over_relaxation_time_1e10_W_per_m_K2_s": {"300 K": 18, "600 K": 18, "900 K": 16}, "doping_at_that_power_factor_per_cm3": {"300 K": 1e+21, "600 K": 1e+21, "900 K": 1e+21}, "seebeck_coefficient_at_that_power_factor_microvolt_per_K": {"300 K": -190, "600 K": -234, "900 K": -264}, "gap_of_these_bands_eV": 3.93}, "ground_state": {"method": "r²SCAN", "program": "dft", "energy_above_hull_meV_per_atom": 22, "magnetic_order": "none"}, "notes_on_the_results": {"notes": ["The electrons are so heavy that they may hop rather than move in bands, which the calculation assumes.", "The bands are r²SCAN's, corrected by a fit to HSE06's own levels at 53 k-points. Near the edges the fit misses a point that is left out of it by about 1 meV, on average.", "The bands have a gap of 3.93 eV, against a gap of 2.82 eV in r²SCAN with spin–orbit coupling.", "Within 0.3 eV of their bottom, the conduction bands have minima at a point near k = (0, 0.38, 0.3) (6 valleys), at Γ (one valley, 0.09 eV higher), at a point near k = (0.19, 0, 0.1) (one valley, 0.22 eV higher), at Γ (one valley, 0.27 eV higher) and further off at other points. Here k is in the reciprocal axes of the conventional cell. Valleys with a barrier of under 15 meV between them count as one.", "The highest power factor is sought among the dopings of 10¹⁷ to 10²¹ per cm³ that give the coefficient the carriers' own sign, and leave the Fermi level within 0.5 eV of the gap. At 300, 600 and 900 K it is still rising at one of those limits."]}, "run_times": {"this_property": ["r²SCAN+SOC single point with band energies, 3 runs (12 atoms, 72 k-points): from 8 s (bands at 6 k-points) to 27 s (bands at 113 k-points) on 16 vCPUs (Intel Xeon), summing to 50 s.", "r²SCAN+SOC single point with band energies (12 atoms, 72 k-points, bands at 4 k-points): 18 s on 4 vCPUs (Intel Xeon).", "Gaussian-process model of a hybrid's correction to the bands, 3 runs: 1 s each on 4 vCPUs (Intel Xeon), summing to 3 s.", "HSE06+SOC single point with band energies, 2 runs (12 atoms, 18 k-points, light settings): 3.1 min (bands at 27 k-points) and 3.9 min (bands at 20 k-points) on 16 vCPUs (Intel Xeon).", "BoltzTraP2, band interpolation and Boltzmann transport (12 atoms, 10 bands, 115 irreducible k-points): 5 s on 4 vCPUs (Intel Xeon).", "BoltzTraP2, band interpolation and search for valleys (12 atoms, 10 bands, 115 irreducible k-points): 2 s on 4 vCPUs (Intel Xeon).", "Together these used 2.1 vCPU-hours."]}}